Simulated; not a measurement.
{"property": "charge levels of a point defect", "host": "germanium", "formula": "Ge", "space_group": "Fd-3m", "defect": "Sb on a site of Ge", "symbol": "Sb_Ge", "method": "The defects' values and the gaps are calculated by DFT, and not measured. The main ones are the hybrid HSE06's, with r²SCAN's beside them where those were obtained. The program is the DFT code, a plane-wave PAW code, at 420 eV, with one mean-value k-point in each supercell. In every functional the cell is held at r²SCAN's lattice, and the host's sites and the distances between them are r²SCAN's. At each charge r²SCAN relaxed many starts in the small cell (sites, bonds made or broken, spins and random moves), and the best of those in the main cell. HSE06 then relaxed the best few at the charges that might be stable, with further starts where a carrier might settle on one atom. In the main cell the lowest states' energies add r²SCAN's change from that k-point to a 2×2×2 mesh. Charged cells have Kumagai and Oba's correction (Phys. Rev. B 89, 195205), by our own code, with the static permittivity. Band edges are the perfect crystal's in the same functional, a hybrid's from a coarse mesh plus r²SCAN's change to a fine one, and they aren't shifted to the measured gap. As a check of the size, r²SCAN's lowest structures were relaxed again in the large cell. There is no spin–orbit coupling, dispersion term or vibrational energy. Each run's spin is collinear and fixed. Open shells with no net spin were tried only on dangling bonds in a covalent crystal, or where some moments had turned over by themselves. Holes on separate anions were mostly tried only with parallel spins, so their net spin is undecided.", "known_error": "Against 60 measured levels of pairs, most of them in Si and none a deep one in an oxide, this method's HSE06 missed by 0.09 eV on average and by at most 0.42, so close levels or spins may be in the wrong order, and 14 of the 60 came out metastable or at or beyond a band's edge. Against 18 measured binding energies HSE06 missed by 0.21 eV on average and by at most 0.74, nearly always binding too strongly. Other functionals' values weren't checked against measurements. Levels in wide-gap oxides and nitrides are probably less sure, since they move with the share of exact exchange. The large cell moved about 95% of r²SCAN's levels and bindings by 0.09 eV or less, though it tends to move a layered host's further. Searching 61 defects again, with three times the random moves, found a lower state in HSE06 for 5 of them, by 0.2 to 0.5 eV, and at 7 of 183 stable charges.", "definitions": "Each charge has the lowest sites, shape and spin that were found for it, so a level may join states on unlike sites. Levels are thermodynamic. Stable charges, structures and unlabelled values are HSE06's. A level at or just beyond an edge is of a localised state, and may lie inside the real gap, above all where HSE06's is too narrow. Another functional's values are for the same charges, from its own valence band, and may lie outside its own gap. They're left out where no such state was obtained in it, or its lowest isn't counted. A state isn't counted if a carrier has over 30% of its weight spread on the far half of the atoms, so shallow, hydrogen-like levels are missing, and such a donor or acceptor shows as charged across the gap. Nor is one in which the host breaks down at an extreme charge, by joining its anions with more holes than the parts bring or by further atoms leaving their sites, though most that have a milder charge's shape do count, as do most pairs with v_O at +2. Such states weren't searched in full. A state's energy is its cell's less the perfect cell's, with its electrons exchanged at the valence band's top and no reservoir for its atoms. Its nearest atoms are in Å from its middle. An atom's moment is the spin in its share of the cell, which can be a neighbour's dangling bond's. A small v is a vacancy.", "notes_with_values_in_HSE06_unless_they_name_another_method": [], "band_gap_eV": {"HSE06": 0.75, "r2SCAN": 0.35}, "stable_charges_in_HSE06": [1], "charge_transition_levels": [], "states": [{"method": "HSE06, with r²SCAN's change to the finer mesh in its energy", "charge": 1, "stable_for_fermi_levels_eV": [0.0, 0.75], "net_spin_μB": 0, "structure": "One Sb lies on a 4-fold site of Ge, with 4 Ge at 2.63 Å.", "energy_eV": {"HSE06": -2192.59}, "of_which_Kumagai_Oba_correction_eV": 0.099, "nearest_atoms": ["Sb 0.00 0.00 0.00", "Ge 1.52 1.52 1.51", "Ge -1.51 1.52 -1.52", "Ge 1.52 -1.51 -1.52", "Ge -1.52 -1.52 1.52"]}], "search": {"charges_tried": [-1, 0, 1, 2, 3], "r2SCAN_relaxations_in_the_small_cell": 184, "r2SCAN_relaxations_in_the_main_cell": 5, "HSE06_relaxations": 1}, "host_crystal": {"lattice": "relaxed in r²SCAN", "primitive_cell_Å": ["0.0000 2.8377 -2.8377", "-2.8373 -2.8377 0.0000", "0.0000 2.8377 2.8377"], "atoms_Å": ["Ge -2.1280 0.7094 -2.1283", "Ge -0.7093 2.1283 2.1283"], "static_permittivity_in_r2SCAN_xx_yy_zz": [17.6, 17.6, 17.6], "supercells": {"small": {"atoms": 64, "nearest_image_Å": 11.3}, "main": {"atoms": 216, "nearest_image_Å": 17.0, "matrix": [[3, 6, 3], [3, 0, 3], [3, 0, -3]], "k_point": [0.23, -0.23, -0.25]}, "large": {"atoms": 440, "nearest_image_Å": 23.7}}}, "run_times": ["search of many r²SCAN relaxations, four at a time, in the small cell, 5 runs (64 atoms): 497 to 1,284 s each on 16 vCPUs (AMD EPYC).", "r²SCAN relaxation, in the main cell: 79 s on 32 vCPUs (AMD EPYC).", "r²SCAN relaxation, in the main cell, 5 runs: 6 to 9 s each on one H100.", "HSE06 band edges, in the primitive cell (2 atoms): 10 s on 32 vCPUs (AMD EPYC).", "r²SCAN band edges, in the primitive cell, 2 runs (2 atoms): 6 to 20 s each on 32 vCPUs (AMD EPYC).", "HSE06 relaxation, in the main cell, 2 runs: 16 to 18 s each on one H100.", "r²SCAN single point, in the main cell on 2×2×2 k-points: 239 s on 32 vCPUs (AMD EPYC).", "r²SCAN single point, in the main cell on 2×2×2 k-points, 2 runs: 12 s each on one H100.", "r²SCAN single point, in the main cell: 5 s on one H100.", "r²SCAN relaxation, in the large cell, 2 runs: 14 to 16 s each on one H100."]}